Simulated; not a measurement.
{"formula": "Ba3GeO5", "space_group": "R3m", "property": "electronic permittivity and Born charges", "method": {"name": "HSE06 perturbation theory, with the ions held, on the structure from r²SCAN", "program": "dft", "known_error": "In our tests of HSE06 on 19 crystals without moments, the electronic permittivity was typically 2% from the measured one, and at worst 35% too low."}, "notes": ["The indices and the reflectance, at normal incidence, hold well below the gap and above the vibrations, and the polarisability is by Clausius and Mossotti's relation. A single permittivity is a mean over directions, and the single index and the reflectance follow from the mean electronic permittivity. The principal indices are listed lowest first, and the birefringence is their spread.", "Tensors have x along a and y in the plane of a and b, and a Born tensor is that of the atom at its site's listed position, with a row for each direction of the field. An element's sites are numbered in the structure's order.", "The structure's stability wasn't tested in HSE06.", "The remaining notes are on the crystal's structure and ground state.", "The gap in r²SCAN is typically 20 to 30% too narrow, by our tests."], "structure": {"cell": {"a": 7.975, "c": 28.396}, "sites": [["Ba", "9b", 0.1567, 0.8433, 0], ["Ba", "9b", 0.1659, 0.8341, 0.7772], ["Ba", "9b", 0.1767, 0.8233, 0.5548], ["Ge", "3a", 0, 0, 0.2215], ["Ge", "3a", 0, 0, 0.4404], ["Ge", "3a", 0, 0, 0.6611], ["O", "3a", 0, 0, 0.0562], ["O", "3a", 0, 0, 0.1595], ["O", "3a", 0, 0, 0.3779], ["O", "3a", 0, 0, 0.5987], ["O", "3a", 0, 0, 0.8291], ["O", "3a", 0, 0, 0.9431], ["O", "9b", 0.1204, 0.8796, 0.6822], ["O", "9b", 0.1209, 0.8791, 0.4611], ["O", "9b", 0.2121, 0.7879, 0.9079]], "relaxed_in": "r²SCAN", "starting_structure": "a calculated one from the Alexandria database"}, "values": {"electronic_permittivity": 3.23, "refractive_index": 1.8, "principal_refractive_indices": [1.793, 1.798, 1.798], "birefringence": 0.005, "reflectance_below_the_gap": 0.081, "electronic_polarisability_Å3_per_formula_unit": 17.7, "electronic_permittivity_tensor": [[3.23, 0, 0], [0, 3.23, 0], [0, 0, 3.22]], "born_charges_e": [{"site": "Ba1", "mean": 2.61, "tensor": [[2.7, -0.12, 0], [-0.12, 2.56, 0], [0.12, -0.07, 2.55]]}, {"site": "Ba2", "mean": 2.62, "tensor": [[2.76, -0.2, -0.23], [-0.2, 2.52, 0.13], [-0.25, 0.14, 2.59]]}, {"site": "Ba3", "mean": 2.6, "tensor": [[2.69, -0.15, 0.03], [-0.15, 2.51, -0.02], [-0.09, 0.05, 2.59]]}, {"site": "Ge1", "mean": 3.21, "tensor": [[3.32, 0, 0], [0, 3.32, 0], [0, 0, 3.0]]}, {"site": "Ge2", "mean": 3.12, "tensor": [[3.17, 0, 0], [0, 3.17, 0], [0, 0, 3.02]]}, {"site": "Ge3", "mean": 3.15, "tensor": [[3.23, 0, 0], [0, 3.23, 0], [0, 0, 2.98]]}, {"site": "O1", "mean": -2.56, "tensor": [[-2.52, 0, 0], [0, -2.52, 0], [0, 0, -2.63]]}, {"site": "O2", "mean": -2.08, "tensor": [[-1.81, 0, 0], [0, -1.81, 0], [0, 0, -2.63]]}, {"site": "O3", "mean": -2.15, "tensor": [[-1.92, 0, 0], [0, -1.92, 0], [0, 0, -2.6]]}, {"site": "O4", "mean": -2.13, "tensor": [[-1.93, 0, 0], [0, -1.93, 0], [0, 0, -2.54]]}, {"site": "O5", "mean": -2.6, "tensor": [[-2.58, 0, 0], [0, -2.58, 0], [0, 0, -2.65]]}, {"site": "O6", "mean": -2.53, "tensor": [[-2.44, 0, 0], [0, -2.44, 0], [0, 0, -2.71]]}, {"site": "O7", "mean": -2.1, "tensor": [[-2.53, 0.53, -0.24], [0.53, -1.92, 0.14], [-0.24, 0.14, -1.83]]}, {"site": "O8", "mean": -2.09, "tensor": [[-2.48, 0.4, -0.38], [0.4, -2.02, 0.22], [-0.29, 0.17, -1.78]]}, {"site": "O9", "mean": -2.11, "tensor": [[-2.55, 0.54, 0.3], [0.54, -1.93, -0.17], [0.29, -0.17, -1.86]]}]}, "measured": ["Measured on Ba3GeO5 (tetragonal): refractive index 1.9 (at 589 nm, least principal value)."], "ground_state": {"method": "r²SCAN", "program": "dft", "energy_above_hull_meV_per_atom": 51, "magnetic_order": "none"}, "notes_on_the_results": {"notes": ["The remaining notes are on the crystal's structure and ground state.", "The crystal lies 51 meV per atom above another structure of this formula, one from the Materials Project in space group P4/ncc."]}, "run_times": {"this_property": ["HSE06 single point (27 atoms, 2×2×2 k-mesh): 19 s on 16 vCPUs (AMD EPYC).", "HSE06 DFPT permittivity and Born charges with their ground state (27 atoms, 2×2×2 k-mesh, further k-points of its own for the field's response): 68 s on 32 vCPUs (AMD EPYC).", "Together these used 41 vCPU-minutes."]}}